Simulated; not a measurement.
{"formula": "Ba3Sr2Ag", "space_group": "Immm", "property": "relaxed structure and formation energy", "method": {"name": "r²SCAN", "program": "dft", "known_error": "On alloys and other crystals with few anions or none in our tests, it missed measured formation enthalpies by 0.05 eV per atom and volumes by 1.5% on average. Its competing phases and elements may have used any of our builds. Put on one zero, their energies agreed within 0.13 meV per atom in nine of ten, but about one magnetic run in fifty ended in another state."}, "notes": ["A learned potential took the relaxation's first steps, and DFT finished it. No distortion of lower symmetry was looked for, except any that an order of spins or orbitals brings, so the crystal may be unstable against one.", "In our tests the cohesive energies of 22 transition metals missed by 0.4 eV per atom on average, and a compound carries its elements' errors in proportion.", "The states at the Fermi level are averaged over about 0.1 eV.", "A label such as Ba1 counts that element's sites, in the structure's order.", "Our list of phases has no other structure of this formula, so none was compared."], "caution": "Some of these results are doubtful; see the notes after them.", "values": {"formation_energy_eV_per_atom": null, "energy_above_hull_meV_per_atom": null, "cohesive_energy_eV_per_atom": 2.15, "band_gap_eV": 0.0, "states_at_fermi_level_per_eV_per_atom": 1.06, "unenhanced_sommerfeld_coefficient_mJ_per_K2_per_mol_of_atoms": 2.5, "density_g_per_cm3": 3.39, "volume_Å3_per_atom": 56.7, "magnetic_order": "antiferromagnetic", "kind_of_order_is_decided_in_this_method": true, "net_moment_μB_per_formula_unit": 0.0, "dimensions_of_bonding": 3, "is_polar": false, "nearest_neighbours_Å": {"Ba–Ag": 3.29, "Ba–Sr": 4.33}, "neighbours": {"Ba1": "2 Ag at 3.29 Å (180° apart), 2 Ba at 4.54 Å and 2 Sr at 4.62 Å", "Ba2": "2 Ag at 3.34 Å (86° apart), 5 Sr (1 at 4.33 and 4 at 4.55 Å) and 2 Ba at 4.54 Å", "Sr": "6 Ba (1 at 4.33, 4 at 4.55 and 1 at 4.62 Å) and 6 Sr at 4.54 Å [cuboctahedron]", "Ag": "6 Ba (2 at 3.29 and 4 at 3.34 Å) [octahedron, angles 86 to 94°]"}, "lowest_mixture_of_other_formulas": null, "energy_above_that_mixture_meV_per_atom": null}, "structure": {"cell": {"a": 4.539, "b": 6.58, "c": 22.783}, "sites": [["Ba", "2a", 0, 0, 0], ["Ba", "4i", 0, 0, 0.3926], ["Sr", "4i", 0, 0, 0.2027], ["Ag", "2d", 0.5, 0, 0.5]], "relaxed_in": "r²SCAN", "before_relaxation": {"source": "a calculated one from the Alexandria database", "space_group": "Immm", "cell": {"a": 4.485, "b": 6.543, "c": 22.785}, "sites": [["Ba", "2a", 0, 0, 0], ["Ba", "4i", 0, 0, 0.3908], ["Sr", "4i", 0, 0, 0.2033], ["Ag", "2d", 0.5, 0, 0.5]]}}, "notes_on_the_results": {"notes": ["The hull is built from a list of measured and predicted phases of these elements, in the same method. Most of those were relaxed by a learned potential and then loosely by DFT, which in a few left the potential's cell as it was. Unlike the crystal, the competing phases and elements weren't searched for opposed orders of spins that no one atom holds, which could lower some of them.", "The formation energy is relative to bcc Ba, fcc Sr (ferromagnetic in r²SCAN, unlike the real metal; the moments lower that metal by about 8 meV per Sr atom) and fcc Ag. The magnetic state that is counted for Sr and Ba may not be the lowest in this method, and a lower one would raise the formation energy.", "Each spin is spread over several atoms or lies between them. The spin density's absolute value adds up to 2.51 μB per formula unit, and the moments within atomic spheres, without their signs, to 0.06. The state that counts as parallel spins has a net moment of 0.39 μB per formula unit, though part of that state's own spin density is opposed, so that its absolute value adds up to 1.48. DFT often gives a metal weak moments that the real one lacks, so this one's may not be real.", "In its magnetic order, a distortion strains the crystal by up to 0.2%, which is averaged out in the structure that is given.", "Another opposed order of its spins, which wasn't relaxed, may lie as low, and would have somewhat different moments and bands."]}, "run_times": {"relaxation_and_ground_state": ["The learned potential PET-MAD, first guess at the structure, which DFT may not use (6 atoms): 12 s on 4 vCPUs (AMD EPYC).", "r²SCAN single point, 7 runs: from 9 s (6 atoms, 96 k-points, light settings) to 79 s (12 atoms, 48 k-points, spin-polarised, light settings) on 4 vCPUs (AMD EPYC), summing to 4.1 min.", "r²SCAN single point, 3 runs (12 atoms, 60 k-points, spin-polarised, light settings): 29 to 84 s each on 16 vCPUs (AMD EPYC), summing to 2.5 min.", "r²SCAN relaxation, 3 runs (6 atoms): from 16 s (336 k-points, 4 steps) to 68 s (336 k-points, spin-polarised, 5 steps) on 16 vCPUs, summing to 2.0 min.", "r²SCAN single point, 15 runs (spin-polarised): from 18 s (6 atoms, 48 k-points, light settings) to 13 min (12 atoms, 240 k-points) on 4 vCPUs (Intel Xeon), summing to 43 min.", "r²SCAN single point (12 atoms, 24 k-points, spin-polarised, light settings): 64 s on 16 vCPUs (Intel Xeon).", "r²SCAN relaxation (12 atoms, 240 k-points, spin-polarised, 4 steps): 2.2 min on 16 vCPUs (Intel Xeon).", "r²SCAN single point with band energies (12 atoms, 240 k-points, bands at 138 k-points, spin-polarised): 6.2 min on 16 vCPUs (Intel Xeon).", "Together these used 6.9 vCPU-hours."]}}